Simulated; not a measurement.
{"formula": "ZrIr2Si2", "space_group": "P4/nmm", "property": "plasma frequency and Fermi velocity", "method": {"name": "r²SCAN", "program": "The DFT code and BoltzTraP2 26.3.1", "known_error": "In our tests on 28 metals, its plasma frequencies missed the measured ones by 13% in the median and were mostly too high, most of all in the magnets Fe and FeSn, at 1.7 and 2.6 times the measured."}, "notes": ["BoltzTraP2 interpolated the bands from 840 irreducible k-points. The sums over the Fermi surface are at 300 K, without spin–orbit coupling. The plasma frequency is Drude's, unscreened. All electrons are taken to have one mean free path λ, which isn't calculated. Correlations that make electrons heavier are left out."], "values": {"plasma_frequency_eV": 3.89, "rms_fermi_velocity_1e5_m_per_s": 3.86, "resistivity_times_mean_free_path_1e-16_ohm_m2": 14.9, "lowest_plasma_frequency_eV": 2.88, "highest_plasma_frequency_eV": 4.31, "resistivity_times_mean_free_path_along_best_axis_1e-16_ohm_m2": 12.8, "resistivity_times_mean_free_path_along_worst_axis_1e-16_ohm_m2": 22.0}, "structure": {"origin_choice": 2, "cell": {"a": 4.025, "c": 9.701}, "sites": [["Zr", "2c", 0.25, 0.25, 0.2509], ["Ir", "2a", 0.75, 0.25, 0], ["Ir", "2c", 0.25, 0.25, 0.6289], ["Si", "2b", 0.75, 0.25, 0.5], ["Si", "2c", 0.25, 0.25, 0.8656]], "relaxed_in": "r²SCAN", "starting_structure": "a calculated one, made by putting other elements into a structure from the Materials Project or the Crystallography Open Database and relaxing it with the learned potential PET-OMat"}, "ground_state": {"method": "r²SCAN", "program": "dft", "energy_above_hull_meV_per_atom": 11, "magnetic_order": "none"}, "notes_on_the_results": {"notes": ["The plasma frequency is 4.31 eV in the ab plane and 2.88 along c, with a root mean square of 3.89. On their own k-mesh, these sums have 0.61 states per eV and atom at the Fermi level.", "The resistivity times λ is 12.8 × 10⁻¹⁶ Ω m² in the ab plane and 22.0 along c, with a harmonic mean of 14.9."]}, "run_times": {"this_property": ["r²SCAN single point with band energies (10 atoms, 294 k-points, bands at 60 k-points): 16 s on 4 vCPUs (AMD EPYC).", "r²SCAN single point with band energies, 6 runs (10 atoms, 294 k-points): from 9 s (bands at 135 k-points) to 15 s (bands at 840 k-points) on 16 vCPUs (AMD EPYC), summing to 69 s.", "BoltzTraP2, band interpolation and Boltzmann transport, 4 runs (10 atoms, 6 bands): from 5 s (60 irreducible k-points) to 9 s (840 irreducible k-points) on 4 vCPUs (AMD EPYC), summing to 25 s.", "Together these used 21 vCPU-minutes."]}}